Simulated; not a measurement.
{"formula": "Tl2CuHgBr6", "space_group": "C2/m", "property": "effective masses", "method": {"name": "r²SCAN+rVV10 without spin–orbit coupling or phonons, as the bare bands' conductivity masses, averaged over each edge's carriers at 300 K", "program": "The DFT code and BoltzTraP2 26.3.1"}, "notes": ["A carrier's mass is the harmonic mean over directions.", "The distance to the next band is the least at one k-point, among the states within 0.1 eV of the edge.", "The masses are averaged over magnetic domains.", "The moments are held in their order, which a real crystal may have lost at 300 K. Another order, even of nearly the same energy, can halve or double a heavy mass.", "The remaining notes are on the crystal's structure and ground state.", "r²SCAN binds monovalent Cu in halides too weakly against divalent Cu and the metal, by 0.3 to 0.5 eV for each Cu atom in our tests against measurement. So it makes the real CuCl, CuBr and CuI unstable, and halides with less Cu too stable.", "Without a U, the gap in r²SCAN+rVV10 of a compound with moments on an open d shell can be several times too narrow.", "r²SCAN+rVV10 can choose the wrong magnetic order, or give one to a crystal that really has none."], "caution": "Some of these results are doubtful; see the notes after them.", "structure": {"cell": {"a": 12.045, "b": 7.21, "c": 8.158, "beta": 120.41}, "sites": [["Tl", "4i", 0.2799, 0, 0.7916], ["Cu", "2a", 0, 0, 0], ["Hg", "2d", 0, 0.5, 0.5], ["Br", "4i", 0.263, 0, 0.359], ["Br", "8j", 0.0505, 0.2369, 0.836]], "relaxed_in": "r²SCAN+rVV10", "starting_structure": "a calculated one from the Alexandria database"}, "values": {"electron_mass_mₑ": 6.9, "electron_masses_by_direction_mₑ": {"along b": 2.9, "at 2° from c": 16, "at 2° from the normal to the bc plane": 43}, "electron_density_of_states_mass_mₑ": 9.5, "effective_density_of_conduction_states_at_300_K_per_cm3": 7.3e+20, "distance_to_the_next_conduction_band_of_its_spin_eV": 1.39, "hole_mass_mₑ": 3.4, "hole_masses_by_direction_mₑ": {"along c": 1.9, "along b": 3.3, "normal to the bc plane": 19}, "hole_density_of_states_mass_mₑ": 4.3, "effective_density_of_valence_states_at_300_K_per_cm3": 2.3e+20, "distance_to_the_next_valence_band_of_its_spin_eV": 0.37}, "ground_state": {"method": "r²SCAN+rVV10", "program": "dft", "energy_above_hull_meV_per_atom": 27, "magnetic_order": "antiferromagnetic"}, "notes_on_the_results": {"notes": ["The gap of these bands, 0.76 eV, is well under HSE06's, 1.87, but HSE06 can overstate the gaps of such compounds, so either may be the nearer.", "The magnetic cell is twice as large as the crystal's primitive cell. That folds the bands, so the next band can be the same one, brought from another wavevector."], "on_the_method": {"known_error": "We have no test on magnets or on bands as narrow as its electrons' and holes', whose masses depend strongly on the functional, and whose real carriers often hop as small polarons."}}, "run_times": {"this_property": ["r²SCAN+rVV10 single point with band energies, 6 runs (20 atoms, 72 k-points, spin-polarised): from 34 s (bands at 2 k-points) to 3.3 min (bands at 320 k-points) on 16 vCPUs, summing to 8.7 min.", "BoltzTraP2, band interpolation and Boltzmann transport (20 atoms, 6 bands, 561 irreducible k-points): 4 s on 4 vCPUs (Intel Xeon).", "Together these used 2.3 vCPU-hours."]}}